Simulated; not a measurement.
{"material": "amorphous Ti₀.₅Zr₀.₅O₁.₇₁N₀.₁₉ on 4H-SiC", "family": "amorphous insulators on GaN and silicon carbide", "design": {"channel": "4H-SiC", "host": "Zr", "guest": "Ti", "share": 0.5, "nitrogen": 0.1}, "what": "one periodic stack of amorphous Ti₀.₅Zr₀.₅O₁.₇₁N₀.₁₉ and 4H-SiC(0001), with two interfaces", "formula": "Ti17Zr17C120H24N8O68Si120", "method": "Quenched from the melt with the learned potential PET-MAD, and partly relaxed in r²SCAN with the channel's inner planes held. The barriers use this stack's line-up, HSE06 edges for the channel, and dielectric-dependent PBE0 edges for the vibrating glass. The channel is two mirrored halves, whose backs are capped with hydrogen and face each other across a gap.", "check_against_measurements": {"summary": "Barriers for holes were compared with 18 photoemission values from three groups, mostly of simple oxides on GaN. A change of insulator within one group's values was 0.63 eV off, against 1.03 eV for predicting no change, but among the metal oxides alone it was hardly better than predicting no change. Barriers for electrons failed the same check (1.6 eV off, no better than no change), and oxynitrides, the interface's own dipole and the other properties are unchecked.", "properties": {"barrier for holes": {"bar": "missed, with an error in a change of 0.63 eV, where 0.5 was allowed and predicting no change gives 1.03", "least_change_taken_as_resolved": "0.65 eV"}}, "failed": {"barrier for electrons": "an error in a change of 1.63 eV, against a bar of 0.50 and 1.60 for predicting no change"}}, "known_limit": "Against 12 measured cases on GaN and SiC, ten of this method's conduction edges were within about 0.8 eV, as often high as low. MgO's was about 3 eV too low, and that of an oxide of Al and Ti 1.5 eV too high. So a change in the barrier for electrons between insulators was no better than predicting none.", "caveats": ["By our own rule, a cell is partly crystallised if its cations' strongest Bragg peak is over half a perfect crystal's. Glassy ones have 0.15 to 0.4 of it, and some lie between.", "The hybrid's gaps of these glasses can miss those of real films by about 2 eV either way. Silica's is 9.9 eV against a measured 8.9 (Afanas'ev and Stesmans, 2000), and MgO's barriers on GaN are 2.3 eV for holes and 0.1 for electrons, against a measured 1.2 and 2.8 (Supardan and colleagues, 2019)."], "quench_ps": 13.8, "partly_crystallised": false, "strongest_bragg_peak_of_the_cations": 0.27, "barriers_ev": {"electrons": -0.371, "holes": 1.474}, "r2scan_gap_at_one_k_point_ev": 1.934, "largest_force_left_ev_angstrom": 0.218, "structure_from_learned_potential": {"lattice_angstrom": [[9.228, 5.328, 0.0], [-9.228, 5.328, 0.0], [0.0, 0.0, 43.434]], "sites_fractional": [["Si", 0.0011, 0.5047, 0.631], ["Si", 0.1701, 0.8379, 0.6319], ["Si", 0.0031, 0.0, 0.633], ["Si", 0.1713, 0.336, 0.6309], ["Si", 0.3402, 0.6695, 0.6314], ["Si", 0.3384, 0.17, 0.6306], ["Si", 0.5023, 0.5, 0.6301], ["Si", 0.6715, 0.8391, 0.6301], ["Si", 0.5038, 0.0037, 0.6309], ["Si", 0.6745, 0.3351, 0.6296], ["Si", 0.8325, 0.6662, 0.6301], ["Si", 0.8379, 0.1691, 0.6318], ["C", 0.1712, 0.6701, 0.6179], ["C", 0.3364, 0.0027, 0.6167], ["C", 0.1688, 0.1672, 0.6174], ["C", 0.3363, 0.5012, 0.6162], ["C", 0.5036, 0.8369, 0.6164], ["C", 0.5054, 0.3354, 0.6163], ["C", 0.6669, 0.6692, 0.6163], ["C", 0.8393, 0.0039, 0.6171], ["C", 0.6718, 0.1675, 0.6161], ["C", 0.8368, 0.503, 0.6152], ["C", 0.0015, 0.8344, 0.6172], ["C", 0.0031, 0.3366, 0.6173], ["Si", 0.1674, 0.6673, 0.5736], ["Si", 0.3337, 0.0003, 0.5732], ["Si", 0.1665, 0.1663, 0.5734], ["Si", 0.3336, 0.5001, 0.5729], ["Si", 0.5005, 0.834, 0.573], ["Si", 0.5008, 0.3336, 0.5728], ["Si", 0.6664, 0.667, 0.5728], ["Si", 0.8346, 0.0009, 0.5733], ["Si", 0.6677, 0.1666, 0.5729], ["Si", 0.8341, 0.5005, 0.5725], ["Si", 0.0003, 0.8338, 0.5734], ["Si", 0.0002, 0.3338, 0.5733], ["C", 0.1667, 0.5, 0.5586], ["C", 0.3333, 0.8333, 0.5586], ["C", 0.1667, 1.0, 0.5586], ["C", 0.3333, 0.3333, 0.5586], ["C", 0.5, 0.6667, 0.5586], ["C", 0.5, 0.1667, 0.5586], ["C", 0.6667, 0.5, 0.5586], ["C", 0.8333, 0.8333, 0.5586], ["C", 0.6667, 1.0, 0.5586], ["C", 0.8333, 0.3333, 0.5586], ["C", 0.0, 0.6667, 0.5586], ["C", 0.0, 0.1667, 0.5586], ["Si", 0.1667, 0.5, 0.515], ["Si", 0.3333, 0.8333, 0.515], ["Si", 0.1667, 1.0, 0.515], ["Si", 0.3333, 0.3333, 0.515], ["Si", 0.5, 0.6667, 0.515], ["Si", 0.5, 0.1667, 0.515], ["Si", 0.6667, 0.5, 0.515], ["Si", 0.8333, 0.8333, 0.515], ["Si", 0.6667, 1.0, 0.515], ["Si", 0.8333, 0.3333, 0.515], ["Si", 0.0, 0.6667, 0.515], ["Si", 0.0, 0.1667, 0.515], ["C", 0.1667, 0.6667, 0.5005], ["C", 0.3333, 0.0, 0.5005], ["C", 0.1667, 0.1667, 0.5005], ["C", 0.3333, 0.5, 0.5005], ["C", 0.5, 0.8333, 0.5005], ["C", 0.5, 0.3333, 0.5005], ["C", 0.6667, 0.6667, 0.5005], ["C", 0.8333, 0.0, 0.5005], ["C", 0.6667, 0.1667, 0.5005], ["C", 0.8333, 0.5, 0.5005], ["C", 0.0, 0.8333, 0.5005], ["C", 0.0, 0.3333, 0.5005], ["Si", 0.1667, 0.6667, 0.457], ["Si", 0.3333, 0.0, 0.457], ["Si", 0.1667, 0.1667, 0.457], ["Si", 0.3333, 0.5, 0.457], ["Si", 0.5, 0.8333, 0.457], ["Si", 0.5, 0.3333, 0.457], ["Si", 0.6667, 0.6667, 0.457], ["Si", 0.8333, 0.0, 0.457], ["Si", 0.6667, 0.1667, 0.457], ["Si", 0.8333, 0.5, 0.457], ["Si", 0.0, 0.8333, 0.457], ["Si", 0.0, 0.3333, 0.457], ["C", 1.0, 0.5, 0.4427], ["C", 0.1667, 0.8333, 0.4427], ["C", 0.0, 0.0, 0.4427], ["C", 0.1667, 0.3333, 0.4427], ["C", 0.3333, 0.6667, 0.4427], ["C", 0.3333, 0.1667, 0.4427], ["C", 0.5, 0.5, 0.4427], ["C", 0.6667, 0.8333, 0.4427], ["C", 0.5, 1.0, 0.4427], ["C", 0.6667, 0.3333, 0.4427], ["C", 0.8333, 0.6667, 0.4427], ["C", 0.8333, 0.1667, 0.4427], ["Si", 1.0, 0.5, 0.3991], ["Si", 0.1667, 0.8333, 0.3991], ["Si", 0.0, 0.0, 0.3991], ["Si", 0.1667, 0.3333, 0.3991], ["Si", 0.3333, 0.6667, 0.3991], ["Si", 0.3333, 0.1667, 0.3991], ["Si", 0.5, 0.5, 0.3991], ["Si", 0.6667, 0.8333, 0.3991], ["Si", 0.5, 1.0, 0.3991], ["Si", 0.6667, 0.3333, 0.3991], ["Si", 0.8333, 0.6667, 0.3991], ["Si", 0.8333, 0.1667, 0.3991], ["C", 0.1667, 0.6667, 0.3845], ["C", 0.3333, 0.0, 0.3845], ["C", 0.1667, 0.1667, 0.3845], ["C", 0.3333, 0.5, 0.3845], ["C", 0.5, 0.8333, 0.3845], ["C", 0.5, 0.3333, 0.3845], ["C", 0.6667, 0.6667, 0.3845], ["C", 0.8333, 0.0, 0.3845], ["C", 0.6667, 0.1667, 0.3845], ["C", 0.8333, 0.5, 0.3845], ["C", 0.0, 0.8333, 0.3845], ["C", 0.0, 0.3333, 0.3845], ["H", 0.1667, 0.6667, 0.3599], ["H", 0.3333, 0.0, 0.3599], ["H", 0.1667, 0.1667, 0.3599], ["H", 0.3333, 0.5, 0.3599], ["H", 0.5, 0.8333, 0.3599], ["H", 0.5, 0.3333, 0.3599], ["H", 0.6667, 0.6667, 0.3599], ["H", 0.8333, 0.0, 0.3599], ["H", 0.6667, 0.1667, 0.3599], ["H", 0.8333, 0.5, 0.3599], ["H", 0.0, 0.8333, 0.3599], ["H", 0.0, 0.3333, 0.3599], ["Si", 0.9949, 0.507, 0.9996], ["Si", 0.161, 0.8374, 0.9999], ["Si", 0.9976, 0.0021, 0.999], ["Si", 0.1617, 0.3327, 0.9999], ["Si", 0.3271, 0.6668, 0.9999], ["Si", 0.3335, 0.1716, 0.9999], ["Si", 0.4942, 0.5034, 0.9988], ["Si", 0.6619, 0.8357, 0.9991], ["Si", 0.4997, 0.0048, 0.0004], ["Si", 0.6665, 0.342, 0.0002], ["Si", 0.827, 0.6709, 0.0011], ["Si", 0.8306, 0.1678, 0.9998], ["C", 0.163, 0.6706, 0.014], ["C", 0.3314, 0.0029, 0.0138], ["C", 0.1642, 0.1678, 0.0141], ["C", 0.328, 0.4999, 0.0143], ["C", 0.4958, 0.8348, 0.014], ["C", 0.4987, 0.3384, 0.0144], ["C", 0.6603, 0.6692, 0.0144], ["C", 0.8308, 0.0013, 0.0141], ["C", 0.6666, 0.1728, 0.0141], ["C", 0.8308, 0.5055, 0.0153], ["C", 0.9953, 0.8363, 0.0148], ["C", 0.9966, 0.3373, 0.0133], ["Si", 0.166, 0.6673, 0.0577], ["Si", 0.333, 0.0004, 0.0577], ["Si", 0.1663, 0.1668, 0.0577], ["Si", 0.3326, 0.4997, 0.0578], ["Si", 0.4993, 0.8334, 0.0577], ["Si", 0.4999, 0.3345, 0.0578], ["Si", 0.6653, 0.667, 0.0578], ["Si", 0.8329, 0.9999, 0.0576], ["Si", 0.6669, 0.1679, 0.0578], ["Si", 0.8329, 0.5009, 0.0583], ["Si", 0.9991, 0.834, 0.058], ["Si", 0.9994, 0.3341, 0.0575], ["C", 0.1667, 0.5, 0.0723], ["C", 0.3333, 0.8333, 0.0723], ["C", 0.1667, 1.0, 0.0723], ["C", 0.3333, 0.3333, 0.0723], ["C", 0.5, 0.6667, 0.0723], ["C", 0.5, 0.1667, 0.0723], ["C", 0.6667, 0.5, 0.0723], ["C", 0.8333, 0.8333, 0.0723], ["C", 0.6667, 1.0, 0.0723], ["C", 0.8333, 0.3333, 0.0723], ["C", 0.0, 0.6667, 0.0723], ["C", 0.0, 0.1667, 0.0723], ["Si", 0.1667, 0.5, 0.1159], ["Si", 0.3333, 0.8333, 0.1159], ["Si", 0.1667, 1.0, 0.1159], ["Si", 0.3333, 0.3333, 0.1159], ["Si", 0.5, 0.6667, 0.1159], ["Si", 0.5, 0.1667, 0.1159], ["Si", 0.6667, 0.5, 0.1159], ["Si", 0.8333, 0.8333, 0.1159], ["Si", 0.6667, 1.0, 0.1159], ["Si", 0.8333, 0.3333, 0.1159], ["Si", 0.0, 0.6667, 0.1159], ["Si", 0.0, 0.1667, 0.1159], ["C", 0.1667, 0.6667, 0.1305], ["C", 0.3333, 0.0, 0.1305], ["C", 0.1667, 0.1667, 0.1305], ["C", 0.3333, 0.5, 0.1305], ["C", 0.5, 0.8333, 0.1305], ["C", 0.5, 0.3333, 0.1305], ["C", 0.6667, 0.6667, 0.1305], ["C", 0.8333, 0.0, 0.1305], ["C", 0.6667, 0.1667, 0.1305], ["C", 0.8333, 0.5, 0.1305], ["C", 0.0, 0.8333, 0.1305], ["C", 0.0, 0.3333, 0.1305], ["Si", 0.1667, 0.6667, 0.1739], ["Si", 0.3333, 0.0, 0.1739], ["Si", 0.1667, 0.1667, 0.1739], ["Si", 0.3333, 0.5, 0.1739], ["Si", 0.5, 0.8333, 0.1739], ["Si", 0.5, 0.3333, 0.1739], ["Si", 0.6667, 0.6667, 0.1739], ["Si", 0.8333, 0.0, 0.1739], ["Si", 0.6667, 0.1667, 0.1739], ["Si", 0.8333, 0.5, 0.1739], ["Si", 0.0, 0.8333, 0.1739], ["Si", 0.0, 0.3333, 0.1739], ["C", 1.0, 0.5, 0.1883], ["C", 0.1667, 0.8333, 0.1883], ["C", 0.0, 0.0, 0.1883], ["C", 0.1667, 0.3333, 0.1883], ["C", 0.3333, 0.6667, 0.1883], ["C", 0.3333, 0.1667, 0.1883], ["C", 0.5, 0.5, 0.1883], ["C", 0.6667, 0.8333, 0.1883], ["C", 0.5, 1.0, 0.1883], ["C", 0.6667, 0.3333, 0.1883], ["C", 0.8333, 0.6667, 0.1883], ["C", 0.8333, 0.1667, 0.1883], ["Si", 1.0, 0.5, 0.2319], ["Si", 0.1667, 0.8333, 0.2319], ["Si", 0.0, 0.0, 0.2319], ["Si", 0.1667, 0.3333, 0.2319], ["Si", 0.3333, 0.6667, 0.2319], ["Si", 0.3333, 0.1667, 0.2319], ["Si", 0.5, 0.5, 0.2319], ["Si", 0.6667, 0.8333, 0.2319], ["Si", 0.5, 1.0, 0.2319], ["Si", 0.6667, 0.3333, 0.2319], ["Si", 0.8333, 0.6667, 0.2319], ["Si", 0.8333, 0.1667, 0.2319], ["C", 0.1667, 0.6667, 0.2464], ["C", 0.3333, 0.0, 0.2464], ["C", 0.1667, 0.1667, 0.2464], ["C", 0.3333, 0.5, 0.2464], ["C", 0.5, 0.8333, 0.2464], ["C", 0.5, 0.3333, 0.2464], ["C", 0.6667, 0.6667, 0.2464], ["C", 0.8333, 0.0, 0.2464], ["C", 0.6667, 0.1667, 0.2464], ["C", 0.8333, 0.5, 0.2464], ["C", 0.0, 0.8333, 0.2464], ["C", 0.0, 0.3333, 0.2464], ["H", 0.1667, 0.6667, 0.271], ["H", 0.3333, 0.0, 0.271], ["H", 0.1667, 0.1667, 0.271], ["H", 0.3333, 0.5, 0.271], ["H", 0.5, 0.8333, 0.271], ["H", 0.5, 0.3333, 0.271], ["H", 0.6667, 0.6667, 0.271], ["H", 0.8333, 0.0, 0.271], ["H", 0.6667, 0.1667, 0.271], ["H", 0.8333, 0.5, 0.271], ["H", 0.0, 0.8333, 0.271], ["H", 0.0, 0.3333, 0.271], ["Zr", 0.6405, 0.7594, 0.8182], ["Ti", 0.8126, 0.6899, 0.8722], ["O", 0.2585, 0.1732, 0.7253], ["O", 0.9671, 0.7127, 0.9109], ["N", 0.6546, 0.8376, 0.9589], ["O", 0.5699, 0.3485, 0.7134], ["O", 0.3272, 0.8555, 0.858], ["O", 0.3654, 0.6718, 0.6684], ["O", 0.0046, 0.0089, 0.9609], ["O", 0.4801, 0.0489, 0.7958], ["N", 0.8673, 0.8377, 0.8449], ["Ti", 0.4495, 0.5153, 0.8715], ["O", 0.3556, 0.3559, 0.902], ["Zr", 0.9366, 0.2725, 0.7654], ["N", 0.0415, 0.0688, 0.9043], ["N", 0.4762, 0.6403, 0.9043], ["Ti", 0.8515, 0.5476, 0.9364], ["O", 0.6951, 0.9383, 0.8467], ["O", 0.4265, 0.2995, 0.7781], ["O", 0.6904, 0.0196, 0.7227], ["N", 0.4856, 0.509, 0.9586], ["O", 0.9889, 0.2007, 0.7253], ["Zr", 0.6167, 0.3262, 0.7644], ["O", 0.2546, 0.8754, 0.7405], ["O", 0.8408, 0.3501, 0.72], ["O", 0.8772, 0.3092, 0.8565], ["O", 0.7382, 0.5399, 0.746], ["Ti", 0.9158, 0.5513, 0.8125], ["O", 0.1504, 0.5173, 0.73], ["O", 0.6754, 0.5302, 0.913], ["Ti", 0.9609, 0.0043, 0.8097], ["O", 0.5231, 0.0184, 0.9631], ["O", 0.7317, 0.4462, 0.8035], ["O", 0.3978, 0.4799, 0.7231], ["O", 0.1105, 0.5606, 0.8361], ["O", 0.1742, 0.3428, 0.6688], ["O", 0.9962, 0.4735, 0.7832], ["O", 0.5561, 0.2139, 0.9049], ["O", 0.9766, 0.5214, 0.9622], ["Zr", 0.8463, 0.9851, 0.705], ["Ti", 0.1781, 0.2084, 0.8737], ["O", 0.814, 0.6461, 0.6671], ["N", 0.983, 0.707, 0.7214], ["Zr", 0.039, 0.3718, 0.6963], ["O", 0.1736, 0.8551, 0.6692], ["Ti", 0.8469, 0.7456, 0.75], ["O", 0.9823, 0.7065, 0.786], ["O", 0.679, 0.8452, 0.6683], ["O", 0.7368, 0.2304, 0.7778], ["O", 0.5213, 0.1214, 0.7371], ["Ti", 0.2464, 0.2299, 0.766], ["Zr", 0.2829, 0.5001, 0.9315], ["O", 0.4498, 0.7453, 0.7319], ["Zr", 0.6463, 0.1592, 0.6997], ["Ti", 0.6305, 0.6718, 0.9339], ["O", 0.9033, 0.5881, 0.8559], ["Ti", 0.4003, 0.3217, 0.6992], ["O", 0.1429, 0.8459, 0.9629], ["O", 0.2662, 0.3969, 0.8497], ["O", 0.9779, 0.9413, 0.733], ["O", 0.194, 0.3758, 0.7774], ["Zr", 0.6725, 0.0823, 0.8148], ["O", 0.1497, 0.3237, 0.9616], ["O", 0.9898, 0.5023, 0.6691], ["Ti", 0.0794, 0.9085, 0.9302], ["O", 0.4584, 0.5941, 0.7887], ["Zr", 0.1012, 0.6628, 0.7541], ["O", 0.8073, 0.8191, 0.7864], ["O", 0.845, 0.1704, 0.6707], ["O", 0.088, 0.3455, 0.9057], ["N", 0.7989, 0.0981, 0.905], ["O", 0.3492, 0.1864, 0.9625], ["O", 0.5146, 0.0184, 0.6683], ["O", 0.5982, 0.1331, 0.8542], ["Ti", 0.3503, 0.5762, 0.7535], ["O", 0.3468, 0.1848, 0.6684], ["O", 0.497, 0.4951, 0.6686], ["O", 0.3091, 0.6471, 0.9627], ["O", 0.845, 0.4069, 0.908], ["O", 0.0159, 0.1183, 0.8479], ["Zr", 0.3954, 0.0499, 0.8768], ["O", 0.6734, 0.3671, 0.9622], ["Zr", 0.2572, 0.5295, 0.8158], ["Zr", 0.4608, 0.9302, 0.76], ["O", 0.4295, 0.6681, 0.8457], ["O", 0.999, 0.9936, 0.6713], ["O", 0.2211, 0.623, 0.9001], ["O", 0.8286, 0.1518, 0.9619], ["O", 0.2453, 0.9848, 0.9109], ["Zr", 0.1372, 0.9241, 0.7087], ["O", 0.694, 0.3349, 0.6668], ["O", 0.2831, 0.6882, 0.7796], ["O", 0.5894, 0.8884, 0.7912], ["O", 0.8132, 0.6703, 0.9631], ["N", 0.8872, 0.115, 0.796], ["Zr", 0.0207, 0.4988, 0.8784], ["O", 0.78, 0.8102, 0.9018], ["O", 0.7195, 0.7628, 0.7212], ["O", 0.1346, 0.0763, 0.7894], ["Ti", 0.9849, 0.1751, 0.9307], ["Zr", 0.4974, 0.3267, 0.9335], ["Ti", 0.3929, 0.7632, 0.8818], ["O", 0.289, 0.1434, 0.8584], ["Ti", 0.6425, 0.9869, 0.9383], ["O", 0.5004, 0.9225, 0.9053], ["Zr", 0.5212, 0.6768, 0.6956], ["Ti", 0.7372, 0.2238, 0.8859], ["O", 0.623, 0.5866, 0.8513], ["Zr", 0.807, 0.5158, 0.7006], ["Ti", 0.8599, 0.9786, 0.8764]]}, "structure_after_r2scan": {"lattice_angstrom": [[9.228, 5.328, 0.0], [-9.228, 5.328, 0.0], [0.0, 0.0, 43.434]], "sites_fractional": [["Si", 0.9996, 0.5002, 0.6314], ["Si", 0.1683, 0.835, 0.6324], ["Si", 0.9999, 0.997, 0.6323], ["Si", 0.1689, 0.3327, 0.6309], ["Si", 0.3385, 0.6661, 0.6316], ["Si", 0.3361, 0.1668, 0.6306], ["Si", 0.5005, 0.4956, 0.6304], ["Si", 0.6693, 0.8334, 0.6302], ["Si", 0.5008, 0.9995, 0.6303], ["Si", 0.6723, 0.3315, 0.6294], ["Si", 0.8322, 0.6625, 0.6308], ["Si", 0.8346, 0.1643, 0.6312], ["C", 0.1694, 0.6671, 0.6185], ["C", 0.3337, 0.9994, 0.6167], ["C", 0.1671, 0.1647, 0.6173], ["C", 0.3348, 0.4982, 0.6164], ["C", 0.502, 0.8331, 0.6165], ["C", 0.5036, 0.332, 0.6163], ["C", 0.6664, 0.6649, 0.6166], ["C", 0.8357, 0.9995, 0.6168], ["C", 0.6691, 0.164, 0.6158], ["C", 0.8358, 0.4998, 0.6155], ["C", 0.0002, 0.8314, 0.6174], ["C", 0.0009, 0.333, 0.6172], ["Si", 0.1671, 0.6668, 0.5738], ["Si", 0.3331, 0.9997, 0.5732], ["Si", 0.1664, 0.1659, 0.5734], ["Si", 0.3335, 0.4997, 0.5731], ["Si", 0.5003, 0.8332, 0.5731], ["Si", 0.5006, 0.3331, 0.5729], ["Si", 0.6664, 0.6662, 0.573], ["Si", 0.8337, 0.0, 0.5731], ["Si", 0.6673, 0.166, 0.5727], ["Si", 0.834, 0.5001, 0.5726], ["Si", 0.0, 0.833, 0.5736], ["Si", 0.9998, 0.3332, 0.5733], ["C", 0.1667, 0.5, 0.5586], ["C", 0.3333, 0.8333, 0.5586], ["C", 0.1667, 1.0, 0.5586], ["C", 0.3333, 0.3333, 0.5586], ["C", 0.5, 0.6667, 0.5586], ["C", 0.5, 0.1667, 0.5586], ["C", 0.6667, 0.5, 0.5586], ["C", 0.8333, 0.8333, 0.5586], ["C", 0.6667, 1.0, 0.5586], ["C", 0.8333, 0.3333, 0.5586], ["C", 0.0, 0.6667, 0.5586], ["C", 0.0, 0.1667, 0.5586], ["Si", 0.1667, 0.5, 0.515], ["Si", 0.3333, 0.8333, 0.515], ["Si", 0.1667, 1.0, 0.515], ["Si", 0.3333, 0.3333, 0.515], ["Si", 0.5, 0.6667, 0.515], ["Si", 0.5, 0.1667, 0.515], ["Si", 0.6667, 0.5, 0.515], ["Si", 0.8333, 0.8333, 0.515], ["Si", 0.6667, 1.0, 0.515], ["Si", 0.8333, 0.3333, 0.515], ["Si", 0.0, 0.6667, 0.515], ["Si", 0.0, 0.1667, 0.515], ["C", 0.1667, 0.6667, 0.5005], ["C", 0.3333, 0.0, 0.5005], ["C", 0.1667, 0.1667, 0.5005], ["C", 0.3333, 0.5, 0.5005], ["C", 0.5, 0.8333, 0.5005], ["C", 0.5, 0.3333, 0.5005], ["C", 0.6667, 0.6667, 0.5005], ["C", 0.8333, 0.0, 0.5005], ["C", 0.6667, 0.1667, 0.5005], ["C", 0.8333, 0.5, 0.5005], ["C", 0.0, 0.8333, 0.5005], ["C", 0.0, 0.3333, 0.5005], ["Si", 0.1667, 0.6667, 0.457], ["Si", 0.3333, 0.0, 0.457], ["Si", 0.1667, 0.1667, 0.457], ["Si", 0.3333, 0.5, 0.457], ["Si", 0.5, 0.8333, 0.457], ["Si", 0.5, 0.3333, 0.457], ["Si", 0.6667, 0.6667, 0.457], ["Si", 0.8333, 0.0, 0.457], ["Si", 0.6667, 0.1667, 0.457], ["Si", 0.8333, 0.5, 0.457], ["Si", 0.0, 0.8333, 0.457], ["Si", 0.0, 0.3333, 0.457], ["C", 1.0, 0.5, 0.4427], ["C", 0.1667, 0.8333, 0.4427], ["C", 0.0, 0.0, 0.4427], ["C", 0.1667, 0.3333, 0.4427], ["C", 0.3333, 0.6667, 0.4427], ["C", 0.3333, 0.1667, 0.4427], ["C", 0.5, 0.5, 0.4427], ["C", 0.6667, 0.8333, 0.4427], ["C", 0.5, 1.0, 0.4427], ["C", 0.6667, 0.3333, 0.4427], ["C", 0.8333, 0.6667, 0.4427], ["C", 0.8333, 0.1667, 0.4427], ["Si", 1.0, 0.5, 0.3991], ["Si", 0.1667, 0.8333, 0.3991], ["Si", 0.0, 0.0, 0.3991], ["Si", 0.1667, 0.3333, 0.3991], ["Si", 0.3333, 0.6667, 0.3991], ["Si", 0.3333, 0.1667, 0.3991], ["Si", 0.5, 0.5, 0.3991], ["Si", 0.6667, 0.8333, 0.3991], ["Si", 0.5, 1.0, 0.3991], ["Si", 0.6667, 0.3333, 0.3991], ["Si", 0.8333, 0.6667, 0.3991], ["Si", 0.8333, 0.1667, 0.3991], ["C", 0.1667, 0.6667, 0.3845], ["C", 0.3333, 0.0, 0.3845], ["C", 0.1667, 0.1667, 0.3845], ["C", 0.3333, 0.5, 0.3845], ["C", 0.5, 0.8333, 0.3845], ["C", 0.5, 0.3333, 0.3845], ["C", 0.6667, 0.6667, 0.3845], ["C", 0.8333, 0.0, 0.3845], ["C", 0.6667, 0.1667, 0.3845], ["C", 0.8333, 0.5, 0.3845], ["C", 0.0, 0.8333, 0.3845], ["C", 0.0, 0.3333, 0.3845], ["H", 0.1667, 0.6667, 0.3599], ["H", 0.3333, 0.0, 0.3599], ["H", 0.1667, 0.1667, 0.3599], ["H", 0.3333, 0.5, 0.3599], ["H", 0.5, 0.8333, 0.3599], ["H", 0.5, 0.3333, 0.3599], ["H", 0.6667, 0.6667, 0.3599], ["H", 0.8333, 0.0, 0.3599], ["H", 0.6667, 0.1667, 0.3599], ["H", 0.8333, 0.5, 0.3599], ["H", 0.0, 0.8333, 0.3599], ["H", 0.0, 0.3333, 0.3599], ["Si", 0.9969, 0.5033, 0.0004], ["Si", 0.1623, 0.8353, 0.9998], ["Si", 0.9995, 0.0003, 0.9988], ["Si", 0.1639, 0.3308, 0.0003], ["Si", 0.3288, 0.6645, 0.0002], ["Si", 0.3346, 0.1687, 0.9997], ["Si", 0.4961, 0.5007, 0.999], ["Si", 0.6638, 0.8336, 0.9991], ["Si", 0.5011, 0.0017, 0.0002], ["Si", 0.6674, 0.3382, 0.0008], ["Si", 0.8295, 0.6689, 0.0011], ["Si", 0.8321, 0.1653, 0.9997], ["C", 0.1647, 0.6689, 0.0141], ["C", 0.3328, 0.0006, 0.0136], ["C", 0.166, 0.1659, 0.014], ["C", 0.3299, 0.4983, 0.0145], ["C", 0.4972, 0.8327, 0.014], ["C", 0.4995, 0.3356, 0.0144], ["C", 0.6627, 0.6672, 0.0142], ["C", 0.8323, 0.9995, 0.0139], ["C", 0.6676, 0.17, 0.0141], ["C", 0.832, 0.5031, 0.0154], ["C", 0.9969, 0.8345, 0.0146], ["C", 0.998, 0.3344, 0.0135], ["Si", 0.1663, 0.6672, 0.0578], ["Si", 0.3332, 0.9999, 0.0576], ["Si", 0.1665, 0.1663, 0.0577], ["Si", 0.3329, 0.4993, 0.0579], ["Si", 0.4995, 0.8329, 0.0577], ["Si", 0.4998, 0.334, 0.0579], ["Si", 0.6656, 0.6667, 0.0578], ["Si", 0.8331, 0.9994, 0.0576], ["Si", 0.6671, 0.1674, 0.0578], ["Si", 0.833, 0.5006, 0.0584], ["Si", 0.9992, 0.8337, 0.0579], ["Si", 0.9994, 0.3334, 0.0576], ["C", 0.1667, 0.5, 0.0723], ["C", 0.3333, 0.8333, 0.0723], ["C", 0.1667, 1.0, 0.0723], ["C", 0.3333, 0.3333, 0.0723], ["C", 0.5, 0.6667, 0.0723], ["C", 0.5, 0.1667, 0.0723], ["C", 0.6667, 0.5, 0.0723], ["C", 0.8333, 0.8333, 0.0723], ["C", 0.6667, 1.0, 0.0723], ["C", 0.8333, 0.3333, 0.0723], ["C", 0.0, 0.6667, 0.0723], ["C", 0.0, 0.1667, 0.0723], ["Si", 0.1667, 0.5, 0.1159], ["Si", 0.3333, 0.8333, 0.1159], ["Si", 0.1667, 1.0, 0.1159], ["Si", 0.3333, 0.3333, 0.1159], ["Si", 0.5, 0.6667, 0.1159], ["Si", 0.5, 0.1667, 0.1159], ["Si", 0.6667, 0.5, 0.1159], ["Si", 0.8333, 0.8333, 0.1159], ["Si", 0.6667, 1.0, 0.1159], ["Si", 0.8333, 0.3333, 0.1159], ["Si", 0.0, 0.6667, 0.1159], ["Si", 0.0, 0.1667, 0.1159], ["C", 0.1667, 0.6667, 0.1305], ["C", 0.3333, 0.0, 0.1305], ["C", 0.1667, 0.1667, 0.1305], ["C", 0.3333, 0.5, 0.1305], ["C", 0.5, 0.8333, 0.1305], ["C", 0.5, 0.3333, 0.1305], ["C", 0.6667, 0.6667, 0.1305], ["C", 0.8333, 0.0, 0.1305], ["C", 0.6667, 0.1667, 0.1305], ["C", 0.8333, 0.5, 0.1305], ["C", 0.0, 0.8333, 0.1305], ["C", 0.0, 0.3333, 0.1305], ["Si", 0.1667, 0.6667, 0.1739], ["Si", 0.3333, 0.0, 0.1739], ["Si", 0.1667, 0.1667, 0.1739], ["Si", 0.3333, 0.5, 0.1739], ["Si", 0.5, 0.8333, 0.1739], ["Si", 0.5, 0.3333, 0.1739], ["Si", 0.6667, 0.6667, 0.1739], ["Si", 0.8333, 0.0, 0.1739], ["Si", 0.6667, 0.1667, 0.1739], ["Si", 0.8333, 0.5, 0.1739], ["Si", 0.0, 0.8333, 0.1739], ["Si", 0.0, 0.3333, 0.1739], ["C", 1.0, 0.5, 0.1883], ["C", 0.1667, 0.8333, 0.1883], ["C", 0.0, 0.0, 0.1883], ["C", 0.1667, 0.3333, 0.1883], ["C", 0.3333, 0.6667, 0.1883], ["C", 0.3333, 0.1667, 0.1883], ["C", 0.5, 0.5, 0.1883], ["C", 0.6667, 0.8333, 0.1883], ["C", 0.5, 1.0, 0.1883], ["C", 0.6667, 0.3333, 0.1883], ["C", 0.8333, 0.6667, 0.1883], ["C", 0.8333, 0.1667, 0.1883], ["Si", 1.0, 0.5, 0.2319], ["Si", 0.1667, 0.8333, 0.2319], ["Si", 0.0, 0.0, 0.2319], ["Si", 0.1667, 0.3333, 0.2319], ["Si", 0.3333, 0.6667, 0.2319], ["Si", 0.3333, 0.1667, 0.2319], ["Si", 0.5, 0.5, 0.2319], ["Si", 0.6667, 0.8333, 0.2319], ["Si", 0.5, 1.0, 0.2319], ["Si", 0.6667, 0.3333, 0.2319], ["Si", 0.8333, 0.6667, 0.2319], ["Si", 0.8333, 0.1667, 0.2319], ["C", 0.1667, 0.6667, 0.2464], ["C", 0.3333, 0.0, 0.2464], ["C", 0.1667, 0.1667, 0.2464], ["C", 0.3333, 0.5, 0.2464], ["C", 0.5, 0.8333, 0.2464], ["C", 0.5, 0.3333, 0.2464], ["C", 0.6667, 0.6667, 0.2464], ["C", 0.8333, 0.0, 0.2464], ["C", 0.6667, 0.1667, 0.2464], ["C", 0.8333, 0.5, 0.2464], ["C", 0.0, 0.8333, 0.2464], ["C", 0.0, 0.3333, 0.2464], ["H", 0.1667, 0.6667, 0.271], ["H", 0.3333, 0.0, 0.271], ["H", 0.1667, 0.1667, 0.271], ["H", 0.3333, 0.5, 0.271], ["H", 0.5, 0.8333, 0.271], ["H", 0.5, 0.3333, 0.271], ["H", 0.6667, 0.6667, 0.271], ["H", 0.8333, 0.0, 0.271], ["H", 0.6667, 0.1667, 0.271], ["H", 0.8333, 0.5, 0.271], ["H", 0.0, 0.8333, 0.271], ["H", 0.0, 0.3333, 0.271], ["Zr", 0.6509, 0.7427, 0.8184], ["Ti", 0.8205, 0.6744, 0.8736], ["O", 0.27, 0.1549, 0.728], ["O", 0.9783, 0.682, 0.9112], ["N", 0.6597, 0.8336, 0.9585], ["O", 0.5748, 0.3408, 0.7139], ["O", 0.3458, 0.8458, 0.8567], ["O", 0.3624, 0.6658, 0.6689], ["O", 0.0063, 0.0048, 0.9607], ["O", 0.5039, 0.0365, 0.7937], ["N", 0.8775, 0.8231, 0.8464], ["Ti", 0.4596, 0.5055, 0.8711], ["O", 0.3602, 0.3465, 0.9022], ["Zr", 0.9638, 0.2492, 0.7673], ["N", 0.0554, 0.073, 0.905], ["N", 0.4944, 0.6353, 0.9039], ["Ti", 0.8481, 0.5282, 0.9382], ["O", 0.6973, 0.9167, 0.8475], ["O", 0.4494, 0.279, 0.7806], ["O", 0.6707, 0.9852, 0.7205], ["N", 0.4921, 0.5044, 0.9585], ["O", 0.9747, 0.1738, 0.7241], ["Zr", 0.6372, 0.3057, 0.7648], ["O", 0.2673, 0.8484, 0.7427], ["O", 0.8312, 0.334, 0.7188], ["O", 0.8887, 0.3189, 0.8569], ["O", 0.7488, 0.5219, 0.7487], ["Ti", 0.9253, 0.5058, 0.8183], ["O", 0.1287, 0.4766, 0.734], ["O", 0.679, 0.5191, 0.9134], ["Ti", 0.9772, 0.9757, 0.8107], ["O", 0.5266, 0.0119, 0.9629], ["O", 0.7453, 0.4009, 0.8054], ["O", 0.3979, 0.4619, 0.723], ["O", 0.1294, 0.555, 0.8441], ["O", 0.1675, 0.3372, 0.6688], ["O", 0.0303, 0.4368, 0.7928], ["O", 0.5603, 0.2034, 0.9045], ["O", 0.98, 0.5123, 0.963], ["Zr", 0.8446, 0.9643, 0.7042], ["Ti", 0.195, 0.195, 0.8725], ["O", 0.8196, 0.6417, 0.668], ["N", 0.9926, 0.6872, 0.7248], ["Zr", 0.029, 0.3544, 0.6968], ["O", 0.1724, 0.8492, 0.67], ["Ti", 0.8453, 0.7271, 0.7491], ["O", 0.9998, 0.6626, 0.7922], ["O", 0.6748, 0.8316, 0.6684], ["O", 0.7618, 0.2051, 0.7753], ["O", 0.5302, 0.1106, 0.7364], ["Ti", 0.2681, 0.2024, 0.7695], ["Zr", 0.2932, 0.4987, 0.9324], ["O", 0.4456, 0.7172, 0.734], ["Zr", 0.6481, 0.1469, 0.6978], ["Ti", 0.6399, 0.6653, 0.9348], ["O", 0.9089, 0.5757, 0.8575], ["Ti", 0.4035, 0.3083, 0.7006], ["O", 0.1445, 0.8418, 0.9626], ["O", 0.2766, 0.377, 0.8494], ["O", 0.9802, 0.9207, 0.7322], ["O", 0.2141, 0.3474, 0.7781], ["Zr", 0.6835, 0.0622, 0.8142], ["O", 0.1565, 0.3223, 0.9621], ["O", 0.9881, 0.4928, 0.6698], ["Ti", 0.0743, 0.8937, 0.9296], ["O", 0.4849, 0.5733, 0.7893], ["Zr", 0.1128, 0.6402, 0.7581], ["O", 0.8231, 0.7934, 0.7876], ["O", 0.8373, 0.1616, 0.6701], ["O", 0.0904, 0.3538, 0.9082], ["N", 0.8104, 0.0899, 0.9042], ["O", 0.3521, 0.1805, 0.9622], ["O", 0.508, 0.0096, 0.6677], ["O", 0.6097, 0.1187, 0.8538], ["Ti", 0.369, 0.5501, 0.7577], ["O", 0.3457, 0.18, 0.6684], ["O", 0.4959, 0.4876, 0.6688], ["O", 0.315, 0.6435, 0.963], ["O", 0.8435, 0.3894, 0.9103], ["O", 0.0278, 0.0982, 0.8483], ["Zr", 0.4064, 0.0337, 0.8773], ["O", 0.6749, 0.3604, 0.9627], ["Zr", 0.2424, 0.5028, 0.8178], ["Zr", 0.489, 0.9197, 0.7564], ["O", 0.4346, 0.647, 0.8452], ["O", 0.9886, 0.9897, 0.6701], ["O", 0.244, 0.6293, 0.9022], ["O", 0.8302, 0.1483, 0.9615], ["O", 0.2341, 0.9607, 0.9084], ["Zr", 0.1455, 0.8984, 0.7122], ["O", 0.6917, 0.3278, 0.6666], ["O", 0.2932, 0.6538, 0.7826], ["O", 0.6066, 0.8701, 0.7899], ["O", 0.8176, 0.6662, 0.9628], ["N", 0.9044, 0.0861, 0.7968], ["Zr", 0.0338, 0.5112, 0.8856], ["O", 0.8154, 0.8057, 0.9047], ["O", 0.7185, 0.7411, 0.7214], ["O", 0.1526, 0.0414, 0.7912], ["Ti", 0.9934, 0.1749, 0.9309], ["Zr", 0.5002, 0.3164, 0.933], ["Ti", 0.4121, 0.7559, 0.8809], ["O", 0.3063, 0.1314, 0.8577], ["Ti", 0.6501, 0.9843, 0.9385], ["O", 0.511, 0.9174, 0.905], ["Zr", 0.514, 0.6641, 0.6953], ["Ti", 0.7484, 0.2178, 0.8847], ["O", 0.6341, 0.5721, 0.852], ["Zr", 0.8086, 0.5037, 0.7005], ["Ti", 0.876, 0.9706, 0.8776]]}, "definitions": "The barrier for holes is the channel's valence edge less the insulator's, and that for electrons is the insulator's conduction edge less the channel's. By our own rule, the glass's valence edge passes over one filled level for every 20 anions, which in oxides usually puts it 0.2 to 0.7 eV under the highest, and with nitrogen can put it further. Its conduction edge passes over up to as many empty levels that are spread over fewer than ten atoms.", "run_times": ["r²SCAN and HSE06 on the channel's crystal (8 atoms): 8 s on 16 vCPUs (Intel Xeon).", "melt, quench and vibrations of the glass with PET-MAD, 6 runs (99 atoms): 1,446 to 2,014 s each on 4 vCPUs (AMD EPYC).", "r²SCAN relaxation of the glass in the DFT code, 6 runs (99 atoms): 172 to 672 s each on 16 vCPUs (AMD EPYC).", "levels of the glass in the DFT code, once with HSE06 and twice with dielectric-dependent PBE0, 6 runs (99 atoms): 223 to 360 s each on 16 vCPUs (AMD EPYC, Intel Xeon).", "melt and quench of the insulator on the channel with PET-MAD, 10 runs (278 atoms): 1,147 to 1,935 s each on 16 vCPUs (AMD EPYC, Intel Xeon).", "r²SCAN relaxation of the stack in the DFT code, 10 runs (374 atoms): 203 to 492 s each on 16 vCPUs (AMD EPYC)."]}